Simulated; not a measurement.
{"formula": "Sc2ZrIr3", "space_group": "P4/mmm", "property": "electric field gradients and quadrupole couplings", "method": {"name": "r²SCAN", "program": "dft", "known_error": "These runs use's own PAW data, which differ from the ground state's."}, "notes": ["The gradients are for atoms at rest. Vzz is the tensor's principal value of largest size. A coupling is the size of eQVzz/h, for the isotope's tabulated quadrupole moment Q (Stone, IAEA, INDC(NDS)-0833, 2021). A site's number counts its element's sites in the structure's order.", "Spin–orbit coupling is left out, which can move the gradients at and beside Ir. In our tests it moved some heavy elements' by next to nothing, and Bi's in Bi₂Se₃ by over half."], "caution": "Some of these results are doubtful; see the notes after them.", "values": {"sites": {"Sc": {"Vzz_1e21_V_per_m2": -1.02, "asymmetry": 0.0, "isotope": "45Sc", "quadrupole_coupling_size_MHz": 5.45, "highest_NQR_line_MHz": 1.17}, "Zr": {"Vzz_1e21_V_per_m2": -1.95, "asymmetry": 0.0, "isotope": "91Zr", "quadrupole_coupling_size_MHz": 8.29, "highest_NQR_line_MHz": 2.49}, "Ir1": {"Vzz_1e21_V_per_m2": 13.0, "asymmetry": 0.0, "Vzz_axis": "along c", "isotope": "191Ir", "quadrupole_coupling_size_MHz": 256, "highest_NQR_line_MHz": 128}, "Ir2": {"Vzz_1e21_V_per_m2": 6.7, "asymmetry": 0.0, "Vzz_axis": "along c", "isotope": "191Ir", "quadrupole_coupling_size_MHz": 132, "highest_NQR_line_MHz": 66.1}}}, "structure": {"cell": {"a": 3.152, "c": 10.273}, "sites": [["Sc", "2g", 0, 0, 0.3385], ["Zr", "1a", 0, 0, 0], ["Ir", "1d", 0.5, 0.5, 0.5], ["Ir", "2h", 0.5, 0.5, 0.1697]], "relaxed_in": "r²SCAN", "starting_structure": "a calculated one from the Alexandria database"}, "ground_state": {"method": "r²SCAN", "program": "dft", "energy_above_hull_meV_per_atom": 32, "magnetic_order": "none"}, "notes_on_the_results": {"notes": ["By Löwdin's projections in the DFT code, Ir1's d orbitals hold 8.12 electrons, and dxy + dx²−y² − (dxz + dyz)/2 − dz² is −0.09, with z along the axis of Vzz; Ir2's d orbitals hold 8.08 electrons, and dxy + dx²−y² − (dxz + dyz)/2 − dz² is −0.10, with z along the axis of Vzz. These counts move charge from anions to cations, so they compare only between sites with like neighbours, and to about 0.03 electron. A positive imbalance makes Vzz more positive, but uneven p orbitals, which aren't counted, often outweigh it.", "The gradient at Ir1 and Ir2 is less sure than the known error says.", "At Sc and Zr, a coarser mesh of k-points may change the gradient by up to a quarter, or by 0.04 × 10²¹ V/m² where it is small."]}, "run_times": {"this_property": ["r²SCAN single point with electric field gradients (6 atoms, 3,888 k-points): 82 s on 4 vCPUs (Intel Xeon).", "r²SCAN single point with electric field gradients on a coarser k-mesh as a check (6 atoms, 1,800 k-points): 22 s on 4 vCPUs (Intel Xeon).", "r²SCAN single point (6 atoms, 864 k-points): 13 s on 4 vCPUs (AMD EPYC).", "Together these used 7.8 vCPU-minutes."]}}